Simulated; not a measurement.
{"material": "amorphous SiO₂/largely crystalline HfO₂ with an oxide layer of Th, at 10.9×10¹⁴ cations/cm²", "family": "thinner and thicker dipole layers between amorphous silica and largely crystalline hafnia", "design": {"dopant": "Th", "codopant": null, "share": 50, "cations": 12}, "added_cations_1e14_per_cm2": {"Th": 10.88}, "method": "Learned potentials made this structure. NEP89 quenched the two films, and PET-MAD relaxed them, and then, with every mass set to 25 u, melted the middle of the stack at 5000 K, held it at 3200 K for 4.5 ps, cooled it to 1400 K in 9 ps and then to 100 K, and relaxed it. r²SCAN at 500 eV (PAW, Γ point, dipole correction) then relaxed it for up to 12 steps, towards 0.12 eV/Å. Atoms tagged 0 stayed where the potentials put them, and those tagged 2 moved as one body. The undoped stacks' and crystalline oxides' values were calculated beforehand in the DFT code, with the same PAW files. A threshold shift is the vacuum step of a blank, which is the same stack with a layer of HfO₂, less this stack's. The blank's layer has as many cations as this one. What HSE06 adds to the blank is taken from a blank with eight. No cell was tested for whether bonds still join the silica to the hafnia.", "check_against_measurements": "At this dose the method failed its check. With La, Al and Y, mean shifts from the blank were 0.37 V off, where predicting no shift gives 0.29, though the three came out in the measured order. From the stack with no layer, which wasn't the check's zero, they were 0.20 V off. The measured values were interpolated or scaled from other doses, and the other elements and quantities are unchecked at this one. No measured shift was compared for Th.", "limits": "There is no silicon channel, gate metal or fixed charge, and the layer was put at the interface by hand. The potentials have no explicit long-range electrostatics. PET-MAD's energies favour large dipoles more than r²SCAN's do, so it probably exaggerates differences between layers. The slab's free faces can set its gap. The melt's height is fixed by an assumed volume for each oxide, which the added thickness mostly repeats.", "note": "This is one small glass. Its step scatters from glass to glass by 0.6 to 1.2 V, depending on the layer, so only the mean of many is a prediction. A state's shares are as the DFT code divides it among the atoms, and another division would give other shares.", "zero_of_the_shifts": "The blank only adds HfO₂ to HfO₂, which should shift nothing, yet its vacuum step lies 0.41 ± 0.05 V from that of the stack with no layer, for an unknown cause. So the zero of these shifts is unsure by about that much, and those from the blank were mostly more negative than the measured ones.", "threshold_shift_of_all_cells_V": {"mean": -0.515, "standard_error": 0.069, "cells": 127, "mean_from_the_stack_with_no_layer": -0.105}, "r2SCAN": {"vacuum_step_hafnia_less_silica_eV": -1.406, "slab_gap_eV": 3.908, "highest_filled_state_shares": {"O": 0.94, "Si": 0.0, "Hf": 0.04, "Th": 0.02}, "lowest_empty_state_shares": {"O": 0.39, "Si": 0.0, "Hf": 0.6, "Th": 0.0}, "threshold_shift_V": -0.665, "largest_force_left_eV_per_angstrom": 0.073, "dopants": {"Th": {"effective_coordination_number": 5.49, "oxygen_bond_angstrom": 2.338, "share_of_its_oxygens_on_Si": 0.43, "share_of_its_oxygens_on_Hf": 0.41}}, "Si_O_Si_bridges": 38, "oxygens_on_one_Si": 20, "O_O_bonds": 0}, "structure_from_the_learned_potentials": {"cell_angstrom": [10.5, 10.5, 31.0], "elements": "O O O Si O O Si Si O O O O O O Si O O Si Si O O O Si O O Si Si Si Si O O O Si Si O O O O O O O O O Si O Si O O O O O O Si Si Si O Si O Si O Si O O Si O Si Si O O O O O O O Hf Hf O O O Hf O O O Hf O Hf Hf O O O O Hf O Hf O O Hf O Hf O Hf O O Hf O Hf O O O O O O Hf O O O O Hf Hf Hf O O O O O Hf O Hf O O O Hf Hf Hf O O Hf O Hf O O O O O O O Th Th Th O Th Th Th O Th O O Th O Th O Th O O Th Th O O O O O O O O O O O O O O", "tags": "010101000100110001111001111100000010100001110011001100111000000011110011212111122111122221111111211112222122122221112211222111121211211221221121111111111111111111111111111111111111", "positions_angstrom": [[1.491, 1.993, 8.68], [0.719, 3.965, 12.096], [9.067, 2.102, 5.174], [1.549, 10.214, 12.335], [9.126, 8.83, 7.332], [2.578, 3.99, 10.354], [10.117, 4.784, 8.056], [3.852, 3.66, 6.343], [1.049, 8.034, 7.399], [4.435, 8.466, 10.302], [8.272, 7.332, 5.332], [5.706, 0.946, 7.901], [7.196, 9.803, 9.123], [0.485, 10.096, 8.805], [5.2, 6.271, 6.958], [8.322, 10.027, 5.137], [3.523, 3.583, 7.903], [0.669, 0.96, 9.62], [2.39, 4.262, 11.948], [8.698, 6.413, 14.875], [8.555, 10.122, 11.581], [2.605, 4.09, 5.431], [10.39, 8.672, 8.335], [1.42, 0.704, 11.054], [5.421, 7.104, 14.304], [9.076, 4.956, 15.441], [8.594, 1.168, 11.108], [10.166, 4.946, 11.24], [1.323, 4.971, 5.806], [8.034, 4.657, 5.528], [4.728, 7.453, 5.952], [4.507, 6.543, 8.405], [7.152, 0.854, 8.652], [3.943, 8.838, 6.248], [2.256, 7.289, 9.713], [4.949, 4.838, 6.254], [10.178, 4.692, 9.64], [9.481, 3.463, 7.352], [6.614, 1.457, 5.456], [8.233, 0.871, 7.433], [0.058, 4.29, 5.066], [7.249, 1.616, 10.138], [8.071, 7.582, 12.569], [3.686, 7.811, 9.051], [1.112, 4.947, 7.434], [1.286, 8.006, 5.786], [9.735, 1.554, 10.008], [3.915, 1.873, 10.047], [4.82, 10.1, 5.821], [6.773, 6.34, 7.219], [2.647, 7.961, 14.52], [10.159, 7.874, 9.712], [9.26, 3.594, 5.735], [5.319, 1.043, 6.311], [2.898, 2.829, 9.214], [9.034, 0.257, 20.352], [3.194, 2.796, 14.586], [9.29, 6.03, 7.417], [9.034, 8.709, 5.707], [0.013, 8.662, 5.058], [8.076, 6.075, 6.335], [2.578, 8.879, 5.398], [1.52, 6.485, 5.309], [8.101, 0.973, 5.81], [1.409, 8.667, 11.753], [5.611, 6.518, 15.819], [0.968, 7.552, 10.649], [8.707, 4.864, 11.8], [3.565, 8.89, 7.827], [4.25, 2.17, 5.915], [0.403, 10.479, 13.453], [8.642, 4.402, 16.931], [6.81, 5.358, 25.236], [8.211, 3.864, 22.042], [4.097, 5.595, 25.336], [6.583, 9.647, 16.765], [5.493, 4.037, 21.749], [2.872, 1.692, 19.802], [3.258, 5.073, 19.752], [4.214, 1.692, 25.375], [8.121, 0.243, 25.377], [5.732, 3.367, 17.788], [8.287, 5.73, 19.922], [9.735, 9.004, 21.496], [8.524, 9.273, 17.973], [6.879, 7.285, 24.549], [1.315, 3.551, 23.766], [5.176, 7.308, 25.768], [10.395, 3.475, 25.355], [7.068, 1.823, 20.487], [0.934, 10.236, 21.889], [1.845, 3.383, 19.918], [0.75, 3.428, 18.143], [0.148, 8.309, 17.838], [8.209, 1.253, 22.992], [6.01, 10.204, 21.57], [9.472, 9.065, 25.171], [2.526, 6.694, 22.498], [3.712, 5.342, 21.738], [7.988, 8.426, 20.541], [9.02, 2.127, 21.289], [7.938, 8.043, 25.942], [8.224, 6.168, 23.404], [9.088, 5.095, 24.929], [5.605, 1.942, 23.942], [1.69, 0.097, 19.987], [2.628, 2.101, 24.293], [4.808, 5.382, 23.521], [3.283, 9.289, 20.167], [2.243, 5.007, 24.772], [2.892, 10.484, 25.535], [8.397, 8.998, 23.46], [6.299, 3.863, 23.787], [8.799, 3.19, 19.294], [3.313, 9.618, 23.198], [2.309, 3.815, 21.972], [10.171, 6.755, 25.415], [4.087, 8.922, 25.005], [7.52, 7.41, 18.802], [7.106, 10.384, 19.847], [4.545, 3.642, 25.85], [5.405, 0.002, 25.495], [7.932, 3.282, 24.834], [0.212, 8.65, 15.807], [0.221, 4.794, 20.44], [9.31, 5.612, 21.687], [5.931, 6.126, 18.862], [9.299, 1.787, 24.712], [9.334, 1.707, 15.82], [0.12, 0.337, 25.322], [2.337, 8.358, 17.411], [9.922, 4.974, 18.539], [6.741, 0.102, 23.869], [4.492, 8.948, 21.711], [2.915, 5.666, 12.508], [2.791, 7.335, 25.231], [1.601, 0.205, 23.802], [0.931, 0.062, 18.01], [1.207, 6.812, 24.023], [5.712, 8.756, 23.602], [0.163, 1.934, 23.146], [10.478, 5.042, 23.356], [0.749, 8.781, 24.138], [4.752, 7.097, 21.063], [3.034, 10.29, 12.985], [2.967, 2.985, 12.884], [2.001, 6.116, 15.724], [6.943, 5.405, 13.05], [9.119, 8.709, 14.087], [4.65, 9.933, 16.238], [9.677, 1.496, 18.0], [6.938, 8.551, 10.841], [2.514, 9.888, 15.727], [7.606, 9.837, 15.081], [4.943, 1.526, 12.008], [9.231, 6.845, 17.896], [0.161, 4.632, 15.162], [4.007, 7.834, 12.61], [5.665, 9.829, 12.2], [3.949, 7.22, 18.81], [6.176, 5.02, 15.485], [10.285, 2.423, 14.007], [7.088, 0.908, 17.739], [6.594, 7.519, 16.678], [6.542, 3.959, 19.794], [6.58, 2.826, 16.019], [3.034, 4.236, 15.25], [8.796, 2.034, 12.439], [0.382, 8.745, 19.811], [5.942, 8.949, 18.809], [1.996, 1.776, 15.029], [8.317, 3.828, 14.482], [0.412, 6.356, 11.539], [10.345, 7.27, 22.142], [1.036, 6.212, 17.747], [5.713, 6.664, 11.683], [0.389, 1.896, 20.312], [4.671, 2.128, 14.719], [5.932, 3.329, 12.487], [4.177, 6.438, 16.612]]}, "structure_after_r2SCAN": {"cell_angstrom": [10.5, 10.5, 31.0], "elements": "O O O Si O O Si Si O O O O O O Si O O Si Si O O O Si O O Si Si Si Si O O O Si Si O O O O O O O O O Si O Si O O O O O O Si Si Si O Si O Si O Si O O Si O Si Si O O O O O O O Hf Hf O O O Hf O O O Hf O Hf Hf O O O O Hf O Hf O O Hf O Hf O Hf O O Hf O Hf O O O O O O Hf O O O O Hf Hf Hf O O O O O Hf O Hf O O O Hf Hf Hf O O Hf O Hf O O O O O O O Th Th Th O Th Th Th O Th O O Th O Th O Th O O Th Th O O O O O O O O O O O O O O", "tags": "010101000100110001111001111100000010100001110011001100111000000011110011212111122111122221111111211112222122122221112211222111121211211221221121111111111111111111111111111111111111", "positions_angstrom": [[1.491, 1.993, 8.68], [0.683, 3.892, 12.044], [9.067, 2.102, 5.174], [1.529, 10.171, 12.26], [9.126, 8.83, 7.332], [2.581, 3.982, 10.334], [10.117, 4.784, 8.056], [3.852, 3.66, 6.343], [1.049, 8.034, 7.399], [4.386, 8.499, 10.25], [8.272, 7.332, 5.332], [5.706, 0.946, 7.901], [7.186, 9.789, 9.056], [0.49, 10.079, 8.819], [5.2, 6.271, 6.958], [8.322, 10.027, 5.137], [3.523, 3.583, 7.903], [0.654, 0.965, 9.602], [2.356, 4.183, 11.926], [8.629, 6.341, 14.684], [8.548, 9.991, 11.457], [2.605, 4.09, 5.431], [10.39, 8.672, 8.335], [1.395, 0.719, 11.038], [5.392, 6.998, 14.138], [9.004, 4.883, 15.233], [8.564, 1.057, 11.066], [10.14, 4.892, 11.217], [1.323, 4.971, 5.806], [8.034, 4.657, 5.528], [4.728, 7.453, 5.952], [4.507, 6.543, 8.405], [7.152, 0.854, 8.652], [3.943, 8.838, 6.248], [2.24, 7.211, 9.703], [4.949, 4.838, 6.254], [10.225, 4.685, 9.623], [9.481, 3.463, 7.352], [6.614, 1.457, 5.456], [8.233, 0.871, 7.433], [0.058, 4.29, 5.066], [7.226, 1.573, 10.142], [8.037, 7.444, 12.363], [3.649, 7.794, 9.031], [1.112, 4.947, 7.434], [1.286, 8.006, 5.786], [9.702, 1.524, 9.99], [3.904, 1.836, 10.014], [4.82, 10.1, 5.821], [6.773, 6.34, 7.219], [2.594, 7.883, 14.361], [10.136, 7.811, 9.668], [9.26, 3.594, 5.735], [5.319, 1.043, 6.311], [2.901, 2.812, 9.206], [8.87, 0.129, 20.106], [3.14, 2.649, 14.488], [9.29, 6.03, 7.417], [9.034, 8.709, 5.707], [0.013, 8.662, 5.058], [8.076, 6.075, 6.335], [2.578, 8.879, 5.398], [1.52, 6.485, 5.309], [8.101, 0.973, 5.81], [1.35, 8.642, 11.667], [5.55, 6.373, 15.634], [0.929, 7.483, 10.614], [8.658, 4.728, 11.672], [3.565, 8.89, 7.827], [4.25, 2.17, 5.915], [0.396, 10.397, 13.398], [8.57, 4.291, 16.704], [6.641, 5.202, 24.964], [8.043, 3.71, 21.805], [3.929, 5.439, 25.064], [6.453, 9.49, 16.55], [5.32, 3.868, 21.496], [2.759, 1.53, 19.497], [3.13, 4.878, 19.486], [4.045, 1.536, 25.103], [7.953, 0.087, 25.106], [5.716, 3.188, 17.517], [8.151, 5.571, 19.675], [9.593, 8.868, 21.226], [8.459, 9.076, 17.691], [6.71, 7.129, 24.277], [1.147, 3.395, 23.495], [5.007, 7.152, 25.497], [10.226, 3.319, 25.083], [6.912, 1.692, 20.255], [0.799, 10.095, 21.622], [1.727, 3.207, 19.647], [0.622, 3.253, 17.897], [-0.009, 8.128, 17.588], [8.047, 1.091, 22.73], [5.84, 10.076, 21.34], [9.303, 8.909, 24.899], [2.335, 6.492, 22.228], [3.554, 5.159, 21.471], [7.849, 8.302, 20.292], [8.89, 1.993, 21.045], [7.769, 7.887, 25.67], [8.056, 6.012, 23.133], [8.919, 4.939, 24.658], [5.436, 1.786, 23.67], [1.571, -0.06, 19.714], [2.459, 1.945, 24.022], [4.639, 5.226, 23.249], [3.161, 9.154, 19.913], [2.075, 4.851, 24.501], [2.724, 10.328, 25.263], [8.228, 8.842, 23.188], [6.131, 3.707, 23.516], [8.662, 3.021, 19.059], [3.141, 9.456, 22.929], [2.159, 3.626, 21.707], [10.002, 6.599, 25.143], [3.918, 8.766, 24.733], [7.401, 7.255, 18.579], [6.938, 10.269, 19.618], [4.376, 3.486, 25.578], [5.237, -0.154, 25.224], [7.764, 3.126, 24.562], [0.134, 8.476, 15.569], [0.074, 4.588, 20.218], [9.161, 5.451, 21.428], [5.807, 5.979, 18.643], [9.13, 1.631, 24.44], [9.145, 1.58, 15.631], [-0.049, 0.181, 25.051], [2.22, 8.182, 17.226], [9.817, 4.814, 18.306], [6.573, -0.054, 23.598], [4.343, 8.796, 21.464], [2.822, 5.573, 12.564], [2.622, 7.179, 24.959], [1.432, 0.049, 23.53], [0.851, -0.078, 17.723], [1.038, 6.656, 23.752], [5.543, 8.6, 23.33], [-0.022, 1.8, 22.857], [10.316, 4.889, 23.092], [0.58, 8.625, 23.866], [4.568, 6.941, 20.834], [3.026, 10.228, 12.868], [2.911, 2.878, 12.805], [1.94, 5.989, 15.472], [6.856, 5.278, 12.865], [9.015, 8.646, 13.901], [4.532, 9.752, 16.056], [9.549, 1.329, 17.795], [6.906, 8.429, 10.692], [2.381, 9.78, 15.614], [7.428, 9.745, 14.858], [4.923, 1.37, 11.972], [9.11, 6.669, 17.687], [0.091, 4.554, 14.952], [3.986, 7.795, 12.523], [5.681, 9.684, 12.126], [3.827, 7.086, 18.571], [6.118, 4.892, 15.272], [10.254, 2.324, 13.912], [6.983, 0.703, 17.562], [6.531, 7.368, 16.49], [6.402, 3.809, 19.528], [6.565, 2.675, 15.73], [3.006, 4.069, 15.183], [8.716, 1.857, 12.431], [0.236, 8.633, 19.548], [5.813, 8.796, 18.593], [1.921, 1.661, 14.937], [8.271, 3.75, 14.278], [0.352, 6.322, 11.55], [10.17, 7.12, 21.858], [0.912, 6.042, 17.495], [5.623, 6.566, 11.52], [0.268, 1.708, 20.036], [4.584, 1.913, 14.559], [5.91, 3.2, 12.518], [4.104, 6.308, 16.392]]}, "run_times": ["melt and quench of 2 cells with the learned potential PET-MAD, 64 runs (180 atoms): 2,198 to 5,347 s each on 4 vCPUs (AMD EPYC, Intel Xeon).", "r²SCAN relaxation, 127 runs (180 atoms): 214 to 1,680 s each on 16 vCPUs (AMD EPYC, Intel Xeon).", "HSE06 single point, 4 runs (180 atoms): 546 to 1,137 s each on 16 vCPUs (AMD EPYC, Intel Xeon)."]}